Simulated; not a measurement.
{"formula": "Sc2OCl2", "space_group": "C2/m", "property": "one free layer's structure and bands, and the energy to peel it off the crystal", "method": {"name": "r²SCAN+rVV10, with HSE06 for the gap that is marked so", "program": "dft", "known_error": "Layers with moments or a Hubbard U are all but untested against measurement, and in our tests of r²SCAN+rVV10 on others its exfoliation energies lay within the wide scatter of measurements for three crystals and 35% under the one measurement for a fourth, the gaps of 11 monolayers were on average a fifth narrower than tunnelling spectra give on a substrate (which itself narrows them), and the ionisation energies of three dichalcogenides were within 0.15 eV of the usual values on a substrate, so that with the narrow gaps their affinities came out 0.4 to 0.6 eV too large, while wide-gap BN's ionisation energy was 1.5 eV too small. Those tests were all without HSE06."}, "notes": ["X lies along the layer's a, and Y along its b.", "Here k is in the reciprocal vectors of the layer's cell.", "The layer's values leave out spin–orbit coupling.", "The free layer keeps the order of spins that it has within the crystal, and no other was tried.", "The shortest contact between the crystal's layers is Cl–Cl.", "The layer was relaxed with about 14 Å of vacuum between its images, keeping its symmetry, and wasn't tested for distortions or unstable vibrations. Its cell is converged to about 0.3% by its stress, with any steps made between relaxations in fixed cells.", "The space group and the ground state are the bulk crystal's, as are the sizes of the errors in the later notes, though their warnings about the method hold for the layer too.", "The remaining notes are on the crystal's structure and ground state.", "r²SCAN+rVV10 can choose the wrong magnetic order, or give one to a crystal that really has none."], "caution": "Some of these results are doubtful; see the notes after them.", "structure": {"free_layer": {"layer_group_in_its_standard_setting": "p2_1/m11", "cell": {"a": 3.545, "b": 6.177, "gamma": 90.0}, "columns": ["element", "x", "y", "height_Å"], "atoms": [["Sc", 0.25, 0.9092, -1.336], ["Sc", 0.75, 0.4305, -1.285], ["Sc", 0.25, 0.5695, 1.285], ["Sc", 0.75, 0.0908, 1.336], ["O", 0.25, 0.592, -0.765], ["O", 0.75, 0.408, 0.765], ["Cl", 0.75, 0.7577, -3.01], ["Cl", 0.25, 0.2455, -2.863], ["Cl", 0.75, 0.7545, 2.863], ["Cl", 0.25, 0.2423, 3.01]], "relaxed_in": "r²SCAN+rVV10"}, "bulk_crystal": {"cell": {"a": 17.978, "b": 3.545, "c": 6.177, "beta": 96.58}, "sites": [["Sc", "4i", 0.1753, 0, 0.3844], ["Sc", "4i", 0.3219, 0, 0.0936], ["O", "4i", 0.2071, 0, 0.0776], ["Cl", "4i", 0.0898, 0, 0.6917], ["Cl", "4i", 0.4182, 0, 0.798]], "relaxed_in": "r²SCAN+rVV10", "starting_structure": "a calculated one from the Alexandria database"}}, "values": {"exfoliation_energy_meV_per_Å2": 14.1, "exfoliation_energy_meV_per_atom": 31, "layer_band_gap_eV": 0.35, "layer_gap_is_direct": null, "layer_least_direct_gap_within_one_spin_eV": 0.44, "layer_least_direct_gap_at": "a point near k = (0.28, 0.5)", "layer_band_gap_hse06_eV": 0.68, "layer_ionisation_energy_eV": 4.6, "layer_electron_affinity_eV": 4.24, "layer_magnetic_order": "ferrimagnetic", "layer_net_moment_μB_per_formula_unit": 0.0, "layer_thickness_between_outermost_nuclei_Å": 6.02, "layer_strain_when_freed_percent": 0.0, "layer_spacing_in_the_crystal_Å": 8.93, "shortest_contact_between_layers_Å": 3.63}, "ground_state": {"method": "r²SCAN+rVV10", "program": "dft", "energy_above_hull_meV_per_atom": 13, "magnetic_order": "ferrimagnetic", "kind_of_order_is_decided_in_this_method": false}, "notes_on_the_results": {"notes": ["The layer's gap comes out indirect, with its valence top at a point near k = (0.3, 0.5) and its conduction bottom at a point 0.7 of the way from Γ to Y, but by under 0.1 eV, too little for the method to settle.", "In HSE06, by the DFT code, at the same positions and without spin–orbit coupling, the layer's gap is 0.68 eV. The crystal's gap in HSE06 is 0.69 eV.", "The remaining notes are on the crystal's structure and ground state.", "The magnetic order is undecided, since a rougher run with opposed spins, which are slight within the atomic spheres, ended near or below parallel spins and wasn't followed up.", "In r²SCAN+rVV10, a gap as narrow as this crystal's is often half the real one, or less."]}, "run_times": {"this_property": ["r²SCAN+rVV10 single point, 9 runs (10 atoms, spin-polarised): from 12 s (45 k-points, cell with vacuum) to 39 s (225 k-points) on 16 vCPUs, summing to 3.8 min.", "r²SCAN+rVV10 relaxation in a fixed cell, 3 runs (10 atoms, 45 k-points, spin-polarised, cell with vacuum, 4 steps): 14 to 21 s each on 16 vCPUs (AMD EPYC), summing to 53 s.", "r²SCAN+rVV10 single point with band energies, 2 runs (10 atoms, 45 k-points, spin-polarised, cell with vacuum): 14 s (bands at 27 k-points) and 19 s (bands at 108 k-points) on 16 vCPUs (AMD EPYC).", "HSE06 single point with band energies, 2 runs (10 atoms, spin-polarised): 43 s (36 k-points, bands at 9 k-points) and 54 s (18 k-points, bands at 7 k-points, cell with vacuum) on 16 vCPUs (AMD EPYC).", "Together these used 1.8 vCPU-hours."]}}